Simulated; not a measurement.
{"material": "amorphous SiO₂/largely crystalline HfO₂ with an oxide layer of 75% Yb and 25% Sr", "family": "dipole layers between amorphous silica and largely crystalline hafnia", "design": {"dopant": "Yb", "codopant": "Sr", "share": 25}, "added_cations_1e14_per_cm2": {"Sr": 1.81, "Yb": 5.44}, "method": "Learned potentials made this structure. NEP89 quenched the two films, and PET-MAD relaxed them, and then, with every mass set to 25 u, melted the middle of the stack at 5000 K, held it at 3200 K for 4.5 ps, cooled it to 1400 K in 9 ps and then to 100 K, and relaxed it. r²SCAN in VASP at 420 eV (PAW, Γ point, dipole correction) then relaxed it for up to 12 steps, towards 0.12 eV/Å. Atoms tagged 0 stayed where the potentials put them, and those tagged 2 moved as one body. A threshold shift is the vacuum step of a blank, which is the same stack with a layer of HfO₂, less this stack's. The learned potential is poor for open 4f shells, so it melted Lu in place of Yb, and only the DFT relaxation tells the two apart. There Yb is trivalent, with its 4f electrons held in the core, so their levels are left out of the gap. Our DFT code has no PAW file of Eu, Gd or Yb with 4f in the core, so VASP calculated these cells. The undoped ones are our DFT code's.", "check_against_measurements": "This method missed its check: for six elements, differences between mean shifts were 0.32 V off, where 0.25 was allowed and predicting no change gives 0.44. That supports a large change's direction, and not its size. The other quantities are unchecked. Measured with Sr alone, in other stacks: the most negative of five caps of unknown dose (Kirsch et al., Applied Physics Letters, 2008), whose shifts were 0.25 to 0.6 V in size (Sivasubramani et al., VLSI Symposium 2007). No measured shift was compared for Yb.", "limits": "There is no silicon channel, gate metal or fixed charge, and the layer was put at the interface by hand. The potentials have no explicit long-range electrostatics. PET-MAD's energies favour large dipoles more than r²SCAN's do, so it probably exaggerates differences between layers. The slab's free faces can set its gap. The melt's height is fixed by an assumed volume for each oxide, which the added thickness mostly repeats.", "note": "This is one small glass. Its step scatters from glass to glass by 0.6 to 1.2 V, depending on the layer, so only the mean of many is a prediction. A state's shares are of its weight inside VASP's PAW spheres, and another division would give other shares.", "zero_of_the_shifts": "The blank only adds HfO₂ to HfO₂, which should shift nothing, yet its vacuum step lies 0.26 ± 0.05 V from that of the stack with no layer, for an unknown cause. So the zero of these shifts is unsure by about that much, and those from the blank were mostly more negative than the measured ones.", "threshold_shift_of_all_cells_V": {"mean": -0.468, "standard_error": 0.078, "cells": 127, "mean_from_the_stack_with_no_layer": -0.205}, "r2SCAN": {"vacuum_step_hafnia_less_silica_eV": -1.862, "slab_gap_eV": 4.12, "highest_filled_state_shares": {"Si": 0.0, "O": 0.93, "Hf": 0.0, "Yb": 0.06, "Sr": 0.0}, "lowest_empty_state_shares": {"Si": 0.0, "O": 0.15, "Hf": 0.83, "Yb": 0.01, "Sr": 0.0}, "threshold_shift_V": 0.49, "largest_force_left_eV_per_angstrom": 0.44, "dopants": {"Sr": {"effective_coordination_number": 5.71, "oxygen_bond_angstrom": 2.61, "share_of_its_oxygens_on_Si": 0.73, "share_of_its_oxygens_on_Hf": 0.45}, "Yb": {"effective_coordination_number": 4.9, "oxygen_bond_angstrom": 2.171, "share_of_its_oxygens_on_Si": 0.5, "share_of_its_oxygens_on_Hf": 0.45}}, "Si_O_Si_bridges": 41, "oxygens_on_one_Si": 14, "O_O_bonds": 0}, "structure_from_the_learned_potentials": {"cell_angstrom": [10.5, 10.5, 29.0], "elements": "Si Si Si O Si O Si O O O O Si Si Si Si O O Si O Si Si O O Si O Si O O Si O O Si O Si O Si Si O Si Si Si O O O O O O O O Si O O O O Si O O O O O O O O O O O O O O O O O O Hf Hf O O O O O O O O O Hf O O O O O O O O Hf O O O Hf O Hf O O Hf O Hf Hf Hf O O O Hf O O Hf Hf O O Hf O O Hf Hf O O O Hf Hf O O Hf Hf O Hf O O O O Hf Hf O O Hf O O Yb Yb Yb O Yb O Yb O O O Sr O Sr Yb O O O O O", "tags": "1011110001110111010111011010011010000100011100000101010010010000010101112111121121112221222121112212112211222222221122221121211112112121121212211111111111111111111", "positions_angstrom": [[2.395, 4.051, 14.319], [4.583, 10.281, 6.145], [4.564, 6.274, 10.555], [0.881, 10.294, 10.733], [9.785, 10.125, 10.769], [8.209, 3.749, 10.108], [7.96, 3.932, 8.531], [3.571, 0.845, 5.388], [2.392, 4.998, 7.65], [1.44, 2.074, 11.849], [5.775, 6.932, 9.661], [6.968, 5.37, 15.32], [2.43, 1.911, 5.904], [2.123, 0.674, 11.229], [4.324, 3.283, 10.337], [3.018, 0.763, 9.9], [4.439, 0.126, 7.748], [1.616, 3.669, 11.478], [9.932, 1.533, 7.404], [9.161, 4.591, 11.088], [7.865, 3.017, 13.586], [4.51, 6.899, 12.019], [4.771, 2.489, 8.926], [2.913, 6.623, 16.375], [5.041, 4.704, 10.553], [3.667, 1.329, 8.55], [3.184, 6.445, 9.716], [2.744, 3.464, 5.476], [8.448, 7.494, 6.702], [6.899, 4.001, 14.451], [2.819, 0.096, 12.564], [3.612, 7.319, 6.433], [1.966, 4.545, 12.812], [7.721, 10.218, 5.964], [0.664, 5.128, 5.784], [2.115, 6.365, 8.481], [6.062, 6.389, 8.171], [8.698, 4.035, 12.592], [2.249, 4.91, 6.025], [8.604, 1.15, 8.257], [9.87, 1.815, 5.8], [2.709, 3.688, 10.298], [9.563, 8.575, 10.373], [9.01, 6.125, 10.492], [9.361, 3.34, 5.463], [0.924, 1.578, 5.335], [7.606, 2.42, 8.073], [9.434, 7.773, 7.98], [8.337, 8.736, 5.662], [9.78, 7.236, 9.507], [4.711, 6.505, 7.311], [4.538, 2.284, 11.536], [7.852, 10.403, 7.577], [9.314, 10.372, 12.29], [9.651, 4.77, 6.206], [9.295, 4.494, 7.779], [0.718, 6.555, 9.255], [6.132, 10.405, 5.619], [3.072, 6.178, 5.376], [4.504, 0.031, 18.199], [4.128, 8.732, 5.846], [7.008, 7.414, 7.396], [8.808, 6.131, 5.872], [6.715, 4.896, 8.161], [2.352, 7.602, 7.442], [8.367, 5.707, 16.027], [8.712, 0.802, 5.221], [2.697, 5.248, 15.486], [2.51, 1.845, 7.532], [9.036, 0.677, 9.754], [8.756, 2.04, 14.642], [0.21, 4.214, 10.933], [8.667, 1.706, 23.706], [0.602, 8.85, 17.668], [8.556, 10.394, 19.707], [4.385, 3.314, 18.069], [7.245, 5.337, 19.889], [8.636, 3.457, 21.752], [9.745, 0.091, 17.911], [9.842, 8.752, 20.11], [0.982, 8.692, 23.779], [4.465, 8.623, 20.025], [6.868, 3.519, 18.349], [1.595, 3.314, 18.063], [4.791, 5.194, 22.236], [8.67, 8.699, 23.715], [8.634, 10.446, 21.76], [1.472, 6.973, 17.058], [5.911, 3.448, 21.939], [3.421, 1.699, 23.718], [8.64, 6.957, 21.75], [9.834, 1.72, 20.121], [0.666, 6.951, 21.95], [2.986, 6.826, 19.677], [9.342, 7.735, 17.742], [4.502, 5.229, 20.04], [3.422, 8.69, 23.706], [7.38, 6.948, 23.332], [1.892, 0.205, 17.999], [10.047, 5.203, 22.237], [5.688, 8.798, 16.532], [6.778, 7.049, 18.137], [7.375, 3.452, 23.332], [3.388, 6.928, 21.758], [8.512, 7.011, 19.581], [3.088, 10.457, 19.674], [10.047, 8.698, 22.249], [3.381, 10.451, 21.761], [3.382, 3.439, 21.752], [3.42, 5.186, 23.712], [10.047, 1.7, 22.244], [0.98, 1.701, 23.774], [0.977, 5.2, 23.77], [7.378, 10.45, 23.34], [5.853, 8.906, 18.513], [3.872, 6.476, 17.767], [0.659, 3.45, 21.953], [2.132, 10.446, 23.349], [6.231, 8.696, 23.764], [0.66, 10.448, 21.966], [8.424, 3.556, 19.659], [0.594, 1.701, 18.52], [6.226, 5.199, 23.761], [7.338, 1.682, 20.0], [8.667, 5.207, 23.703], [2.96, 3.5, 19.599], [5.877, 1.738, 18.643], [5.736, 9.747, 13.396], [5.735, 5.041, 16.348], [2.13, 6.942, 23.343], [5.779, 5.223, 18.455], [2.016, 8.573, 19.233], [4.79, 1.7, 22.242], [7.319, 8.757, 19.926], [6.228, 1.705, 23.765], [9.686, 5.206, 19.866], [1.995, 1.694, 20.037], [4.798, 8.694, 22.239], [8.304, 1.156, 16.564], [5.906, 10.449, 21.955], [4.51, 1.664, 20.136], [2.131, 3.446, 23.341], [5.912, 6.944, 21.941], [1.951, 5.232, 19.831], [4.965, 7.832, 13.766], [4.806, 3.045, 15.941], [7.685, 0.019, 13.525], [8.338, 9.925, 15.481], [3.46, 9.851, 16.329], [1.25, 9.507, 15.925], [4.592, 1.17, 13.221], [6.859, 1.892, 13.008], [3.828, 3.335, 14.123], [7.169, 0.038, 18.123], [0.12, 4.773, 16.733], [1.206, 3.19, 14.967], [0.926, 0.874, 14.181], [7.712, 7.925, 16.24], [3.49, 7.765, 15.377], [9.333, 2.686, 17.694], [6.428, 1.782, 16.48], [3.847, 1.038, 15.297], [6.637, 6.789, 14.568]]}, "structure_after_r2SCAN": {"cell_angstrom": [10.5, 10.5, 29.0], "elements": "Si Si Si O Si O Si O O O O Si Si Si Si O O Si O Si Si O O Si O Si O O Si O O Si O Si O Si Si O Si Si Si O O O O O O O O Si O O O O Si O O O O O O O O O O O O O O O O O O Hf Hf O O O O O O O O O Hf O O O O O O O O Hf O O O Hf O Hf O O Hf O Hf Hf Hf O O O Hf O O Hf Hf O O Hf O O Hf Hf O O O Hf Hf O O Hf Hf O Hf O O O O Hf Hf O O Hf O O Yb Yb Yb O Yb O Yb O O O Sr O Sr Yb O O O O O", "tags": "1011110001110111010111011010011010000100011100000101010010010000010101112111121121112221222121112212112211222222221122221121211112112121121212211111111111111111111", "positions_angstrom": [[2.523, 4.215, 14.24], [4.583, 10.281, 6.145], [4.576, 6.329, 10.527], [0.928, 10.335, 10.784], [9.833, 10.168, 10.768], [8.235, 3.772, 10.105], [7.96, 3.932, 8.531], [3.571, 0.845, 5.388], [2.392, 4.998, 7.65], [1.472, 2.154, 11.807], [5.787, 6.989, 9.643], [7.158, 5.656, 15.186], [2.43, 1.911, 5.904], [2.171, 0.737, 11.246], [4.321, 3.351, 10.275], [3.051, 0.764, 9.912], [4.439, 0.126, 7.748], [1.645, 3.745, 11.412], [9.932, 1.533, 7.404], [9.196, 4.665, 11.027], [7.948, 3.203, 13.543], [4.541, 6.968, 11.987], [4.771, 2.489, 8.926], [3.087, 6.851, 16.266], [5.053, 4.761, 10.497], [3.667, 1.329, 8.55], [3.185, 6.48, 9.713], [2.744, 3.464, 5.476], [8.448, 7.494, 6.702], [7.021, 4.225, 14.415], [2.873, 0.219, 12.609], [3.612, 7.319, 6.433], [2.026, 4.637, 12.729], [7.721, 10.218, 5.964], [0.664, 5.128, 5.784], [2.115, 6.365, 8.481], [6.062, 6.389, 8.171], [8.762, 4.2, 12.549], [2.249, 4.91, 6.025], [8.604, 1.15, 8.257], [9.87, 1.815, 5.8], [2.712, 3.748, 10.21], [9.623, 8.619, 10.373], [9.001, 6.185, 10.452], [9.361, 3.34, 5.463], [0.924, 1.578, 5.335], [7.606, 2.42, 8.073], [9.434, 7.773, 7.98], [8.337, 8.736, 5.662], [9.803, 7.282, 9.496], [4.711, 6.505, 7.311], [4.513, 2.386, 11.499], [7.852, 10.403, 7.577], [9.36, 10.445, 12.288], [9.651, 4.77, 6.206], [9.295, 4.494, 7.779], [0.727, 6.575, 9.26], [6.132, 10.405, 5.619], [3.072, 6.178, 5.376], [4.793, 0.341, 18.084], [4.128, 8.732, 5.846], [7.008, 7.414, 7.396], [8.808, 6.131, 5.872], [6.715, 4.896, 8.161], [2.352, 7.602, 7.442], [8.563, 5.978, 15.894], [8.712, 0.802, 5.221], [2.787, 5.496, 15.352], [2.51, 1.845, 7.532], [9.067, 0.695, 9.751], [8.905, 2.254, 14.54], [0.237, 4.273, 10.868], [8.959, 2.042, 23.534], [0.852, 9.121, 17.591], [8.857, 10.716, 19.556], [4.657, 3.624, 17.925], [7.524, 5.653, 19.724], [8.929, 3.793, 21.58], [10.031, 0.406, 17.766], [10.156, 9.101, 19.932], [1.274, 9.028, 23.608], [4.756, 8.949, 19.889], [7.123, 3.853, 18.217], [1.85, 3.656, 17.951], [5.083, 5.531, 22.064], [8.962, 9.035, 23.544], [8.926, 10.782, 21.588], [1.672, 7.247, 16.978], [6.203, 3.784, 21.768], [3.713, 2.035, 23.546], [8.932, 7.293, 21.579], [10.131, 2.03, 19.971], [0.959, 7.287, 21.779], [3.259, 7.128, 19.536], [9.57, 8.032, 17.612], [4.786, 5.559, 19.892], [3.714, 9.026, 23.534], [7.673, 7.284, 23.16], [2.174, 0.514, 17.874], [10.339, 5.539, 22.066], [5.934, 9.088, 16.436], [7.03, 7.369, 18.025], [7.667, 3.788, 23.16], [3.68, 7.264, 21.586], [8.76, 7.31, 19.435], [3.371, 10.79, 19.529], [10.339, 9.034, 22.077], [3.673, 10.788, 21.59], [3.674, 3.775, 21.58], [3.712, 5.522, 23.54], [10.339, 2.036, 22.072], [1.272, 2.037, 23.603], [1.269, 5.537, 23.598], [7.67, 10.786, 23.168], [6.146, 9.24, 18.408], [4.071, 6.699, 17.633], [0.951, 3.786, 21.782], [2.424, 10.782, 23.178], [6.523, 9.032, 23.592], [0.952, 10.784, 21.794], [8.7, 3.875, 19.494], [0.887, 2.019, 18.374], [6.518, 5.535, 23.59], [7.635, 2.014, 19.835], [8.959, 5.543, 23.531], [3.234, 3.825, 19.447], [6.158, 2.068, 18.502], [5.826, 9.938, 13.305], [5.926, 5.396, 16.227], [2.422, 7.278, 23.171], [6.036, 5.535, 18.304], [2.324, 8.888, 19.088], [5.082, 2.036, 22.07], [7.623, 9.074, 19.798], [6.52, 2.041, 23.593], [9.957, 5.531, 19.733], [2.281, 2.022, 19.881], [5.09, 9.03, 22.068], [8.565, 1.429, 16.467], [6.198, 10.785, 21.784], [4.79, 1.998, 19.987], [2.423, 3.782, 23.169], [6.205, 7.281, 21.77], [2.236, 5.547, 19.738], [5.092, 7.999, 13.641], [5.09, 3.338, 15.798], [7.757, 0.225, 13.483], [8.571, 10.178, 15.394], [3.728, 10.108, 16.249], [1.497, 9.762, 15.859], [4.668, 1.313, 13.179], [6.896, 2.094, 13.018], [3.982, 3.559, 14.05], [7.451, 0.345, 18.009], [0.326, 5.058, 16.59], [1.374, 3.327, 14.927], [0.906, 0.977, 14.12], [7.943, 8.184, 16.125], [3.692, 7.997, 15.289], [9.583, 2.98, 17.575], [6.712, 2.082, 16.396], [4.176, 1.318, 15.313], [6.86, 7.064, 14.404]]}, "run_times": ["melt and quench of 2 cells with the learned potential PET-MAD, 64 runs (163 atoms): 2,283 to 5,986 s each on 4 vCPUs (AMD EPYC, Intel Xeon).", "r²SCAN relaxation in VASP, 127 runs (163 atoms): 1,312 to 5,011 s each on 16 vCPUs (AMD EPYC, Intel Xeon).", "HSE06 single point in VASP, 4 runs (163 atoms): 970 to 1,998 s each on 16 vCPUs (AMD EPYC)."]}